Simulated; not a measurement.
{"formula": "HgNiOsO6", "space_group": "P312", "property": "magnetic ordering temperature, exchange couplings and magnons", "method": {"name": "r²SCAN+U (U = 2.4 eV on Ni) fit to collinear orders' energies, with a classical Monte Carlo", "program": "The DFT code and UppASD 6.0.2", "known_error": "On oxides and fluorides with a U it was mostly too low, and came within a quarter of the measured ordering temperature for 7 of 9 in our first test but only 1 of 11 in a second, where it gave 0.1 to 2 times the measured one, and it was far too high for a ferromagnetic iodide."}, "notes": ["These values belong to the calculated collinear order, which may well not be the real one, and another order would have others.", "The couplings are from the energies of collinear orders, with the relaxed crystal held. 16 runs were made, in cells of up to 36 atoms. The k-meshes have 50 to 108 points.", "The Curie–Weiss temperature is much rougher than an ordering temperature, and can have the wrong sign where couplings compete.", "A coupling's neighbours are the number of such pairs that an atom of its first site has, on average.", "With the same couplings, quantum spins S would have mean-field and Curie–Weiss temperatures (S + 1)/S times as large as these classical ones.", "With a U the couplings and magnons may still be too strong. Classical spins order too low, which can hide that in the temperature.", "The values leave out spin–orbit coupling.", "The remaining notes are on the crystal's structure and ground state.", "In our tests on oxides of divalent Mn or Ni, the gap in r²SCAN with a U was mostly too narrow, by up to 1.8 eV.", "With spin–orbit coupling a gap in r²SCAN+U is usually too narrow, so it needn't be nearer the real one than the gap without.", "r²SCAN+U can choose the wrong magnetic order, or give one to a crystal that really has none."], "caution": "Some of these results are doubtful; see the notes after them.", "values": {"neel_temperature_K": null, "mean_field_temperature_K": null, "curie_weiss_temperature_K": -56, "model_keeps_the_order": null, "magnon_bandwidth_meV": null, "mean_spins_with_what_they_induce_μB": {"Ni": 2.0}, "chief_couplings": [{"pair": "Ni–Ni", "distance_Å": 4.71, "neighbours": 2, "spins": "opposed", "J_meV": -0.95}, {"pair": "Ni–Ni", "distance_Å": 5.16, "neighbours": 6, "spins": "67% opposed", "J_meV": -1.52}, {"pair": "Ni–Ni", "distance_Å": 6.99, "neighbours": 12, "spins": "33% opposed", "J_meV": -0.3}]}, "structure": {"cell": {"a": 5.164, "c": 4.715}, "sites": [["Hg", "1a", 0, 0, 0], ["Ni", "1d", "1/3", "2/3", 0.5], ["Os", "1f", "2/3", "1/3", 0.5], ["O", "6l", 0.3854, 0.0217, 0.721]], "relaxed_in": "r²SCAN+U (U = 2.4 eV on Ni)", "starting_structure": "a calculated one from the Alexandria database"}, "ground_state": {"method": "r²SCAN+U", "program": "dft", "energy_above_hull_meV_per_atom": 113, "magnetic_order": "antiferromagnetic"}, "notes_on_the_results": {"notes": ["They are fitted to E = −Σ J e·e over pairs of unit vectors, so a positive J favours parallel spins. There are 5 couplings, out to 8.9 Å, which take in those of longer bonds. Of the couplings, 1 is too small to tell from none, and taken as none. The fit misses the energies by 0.24 meV per spin, where those energies span 9.3 meV per spin. So large a misfit could hide weak couplings that matter, so the results are rough.", "All of one atom's couplings add up to: Ni +3.73 meV. In such a sum each counts as positive where it favours this order. In the model, parallel spins lie 9.2 meV per spin above this order, with the structure held.", "Cooled in UppASD, the model ends in a spiral or canted state, 0.46 meV per spin below this order. That gain is 19.8% of the cooled state's energy. In that state the Ni–Ni pairs at 5.16 Å that are parallel in this order have a mean cosine of −0.50, and the Ni–Ni pairs at 5.16 Å that are opposed in this order have a mean cosine of −0.50. The gain is under twice what the fit misses its own energies by, so it doesn't show which state is really lower.", "In a classical Monte Carlo (UppASD) the cooled state orders at 6.3 K, against 18 K in mean field. Since that state isn't the collinear order that was calculated, neither of its temperatures is given as a value."]}, "run_times": {"this_property": ["r²SCAN+U single point, 14 runs (spin-polarised): from 16 s (18 atoms, 96 k-points) to 69 s (36 atoms, 50 k-points) on 16 vCPUs (Intel Xeon), summing to 9.7 min.", "r²SCAN+U single point, 2 runs (18 atoms, 108 k-points, spin-polarised): 41 s each on 4 vCPUs (Intel Xeon).", "UppASD, classical Heisenberg Monte Carlo temperature scan with the model's ground state (2 spins and 20 couplings per cell, supercells of some thousands of spins): 55 s on 16 vCPUs (AMD EPYC).", "Together these used 2.9 vCPU-hours."]}}